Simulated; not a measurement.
{"formula": "InSnS3", "space_group": "P-31m", "property": "band gap under pressure", "method": {"name": "r²SCAN+rVV10, from cells of slightly less and more volume with the shape and atoms relaxed, at 0 K", "program": "dft", "known_error": "In our tests of r²SCAN on nine mostly stiff crystals without moments, the gap's dE/d ln V was on average 1.0 eV from the measured one and its dE/dP 7 meV per GPa, though a soft crystal's error per GPa can be many times that."}, "notes": ["Its molecules, chains or layers are only weakly bound to one another, so the modulus, and any slope per GPa, is rough.", "The slopes leave out spin–orbit coupling, which can change them."], "caution": "Some of these results are doubtful; see the notes after them.", "structure": {"cell": {"a": 6.499, "c": 6.715}, "sites": [["In", "2c", "1/3", "2/3", 0], ["Sn", "2e", 0, 0, 0.1982], ["S", "6k", 0.3683, 0, 0.2547]], "relaxed_in": "r²SCAN+rVV10", "starting_structure": "a guess, made by putting other elements into a structure that a learned potential had relaxed, and scaling its cell"}, "values": {"gap_slope_with_pressure_meV_per_GPa": -85.5, "gap_slope_with_log_volume_eV": 2.11, "least_direct_gap_slope_with_log_volume_eV": 0.21, "hydrostatic_bulk_modulus_GPa": 24.7}, "ground_state": {"method": "r²SCAN+rVV10", "program": "dft", "energy_above_hull_meV_per_atom": 156, "band_gap_eV": 0.58, "band_gap_with_spin_orbit_eV": 0.58, "magnetic_order": "none"}, "notes_on_the_results": {"notes": ["With 2% less and more volume (steps of 0.02 in ln V), and the shape and atoms relaxed, the pressure changes by +0.56 and −0.43 GPa, which is a bulk modulus of 24.7 GPa. Each 1% of volume changes a by 0.12% and c by 0.77%.", "The r²SCAN+rVV10 gap changes by −44 meV when squeezed and by +41 meV when stretched, so dE/d ln V is 2.11 eV and dE/dP is −85.5 meV per GPa.", "The least direct gap changes by −3 meV when squeezed and by +6 meV when stretched, so its dE/d ln V is 0.21 eV and its dE/dP is −8.5 meV per GPa. The two sides differ, so that slope is rough.", "A slope of under 1 eV in the volume is within the method's error, so even its sign is unsure.", "The remaining notes are on the crystal's structure and ground state.", "At its size, the gap in r²SCAN+rVV10 is typically 20 to 40% too narrow, by our tests, and can be under half the real one."]}, "run_times": {"this_property": ["r²SCAN+rVV10 relaxation in a fixed cell, 5 runs (10 atoms, 192 k-points): from 6 s (1 step) to 13 s (4 steps) on 16 vCPUs (AMD EPYC), summing to 48 s.", "r²SCAN+rVV10 single point with band energies, 3 runs (10 atoms, 5×5×5 k-mesh): from 8 s (bands at 18 k-points) to 11 s (bands at 32 k-points) on 4 vCPUs (AMD EPYC), summing to 28 s.", "Together these used 15 vCPU-minutes."]}}